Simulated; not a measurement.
{"what": "The passage of one Ni atom through monolayer h-BN with a 21.8° tilt boundary of pentagons and heptagons, with N–N bonds.", "series": ["Metals through monolayer h-BN with a 21.8° tilt boundary of pentagons and heptagons, with N–N bonds (the metal changes)", "Ni through openings in monolayer h-BN (the opening changes)"], "method": "Plane-wave PAW DFT in our DFT code, with a smooth cutoff about 510 eV, Gaussian smearing of 0.01 eV, a dipole correction and a search for lower electronic states at each minimum and top. Structures, and every value that names no other method, are from r²SCAN+rVV10 on Γ alone, at its own lattice constant. The values of HSE06+rVV10, rev-vdW-DF2, RPBE are single points at those structures, and not their own minima or saddles. HSE06's rVV10 has our DFT code's own fitted damping. RPBE has no dispersion. The periodic cell is neutral, with one guest, and the sheet free-standing, with no substrate, metal film or field. Energies are static, with no zero-point or thermal terms, and with collinear spin and no spin–orbit coupling.", "search": "The learned potential PET-MAD-S 1.6 proposed the structures: it dropped the atom on up to ten spots of each face (or of one, where they're alike) and put it at 16 random places in the sheet, all within 2.3 Å of the defect's middle, and relaxed 14 ways through, of which 3 had their minima relaxed in DFT. The minima and tops given here were then relaxed in r²SCAN+rVV10, with every atom free and the cell fixed, the tops by a climbing elastic band. The atom was also dropped into the widest channel in r²SCAN+rVV10 itself. The path is the lowest over all those hops, which may be joined through copies by symmetry. Hops that looked far lower than the highest weren't climbed. No path was tried on which the atom stays behind in place of one of the sheet's, so a lower route may exist.", "lab_check": "The barriers are unchecked, as we found no measured one for a metal's passage through a known opening. Against related measurements, mostly on supported sheets or bulk crystals, r²SCAN+rVV10 missed two of our marks. Taking a top under the free atom's energy plus 0.3 eV as passable, it gave 4 of 5 reported outcomes (3 of them inferred with DFT's help), but not the only one that was blocked, Au at bilayer silica. For K on graphene it gave a binding 46% (0.46 eV) stronger, and a height just over 7% lower, than those on graphite, against marks of 25% and 7%. It met our marks on 6 bond lengths in graphene's holes (1.2% off on average; 4 are EXAFS fits of N-doped carbon powders) and on adatoms' sites and magnetism (5 of 6 right, but not Co's site).", "known_errors": "The search can miss a lower path or minimum. A second one, with other random starts and twice the effort, moved 5 of 58 random cases' barriers by over 0.1 eV: one down by 0.4 eV (53%), and four up by 8 to 14%. Another learned potential led DFT to a barrier over 0.1 eV lower in 2 of 27 (by 4 to 5%), and to such a deeper minimum in 1 of 28 (by 7% of its binding). Cells about twice as large moved 10 barriers by 0.05 eV on average (1.5% of their mean, but 45% of the smallest), and their binding energies by up to 7%, though the cases that depend most on the k-mesh weren't among them. In 4 cases VASP, on the same structures, differed by up to 0.02 eV in the barrier (at most 8%) and up to 0.13 eV in the binding energy (29% of that one).", "definitions": "A minimum counts if the guest has pulled none of the sheet's atoms from its place and lies within 3.1 Å of the defect's axis, or else only where no other was found. A landing is the lowest such one that an atom dropped from that side relaxed into, which can lie within the sheet, or at which the proposed paths stopped at over 0.5 Å from the middle on that side, if the way from there has the same top. A barrier is the path's top over that landing, so it leaves out the energy to get away again afterwards. The binding energy is the free atom's and the empty sheet's, less that of the deepest minimum that counts, which needn't lie on the path. A height is over the sheet's middle plane, as that lies about the atom. The solid metal is fcc Ni.", "empty_sheet": {"cell": "B48N48", "unstrained_lattice_constant_A": 2.499, "faces_are_alike": false, "widest_straight_channel_radius_to_the_nuclei_A": 1.58, "buckling_A": 2.12, "cell_moment_muB": {"r²SCAN+rVV10": 0.0, "HSE06+rVV10": 0.0, "rev-vdW-DF2": 0.0, "RPBE": 0.0}, "highest_filled_and_lowest_empty_level_from_the_upper_vacuum_eV": {"r²SCAN+rVV10": [-5.38, -2.06], "HSE06+rVV10": [-5.95, -1.81]}, "about": "The cell holds two opposed boundaries, 9.7 Å apart, and its sides were relaxed before the guest came. The second has the other element's like bonds, and the levels can be its."}, "free_atom_moment_muB": {"r²SCAN+rVV10": 2.0, "HSE06+rVV10": 2.0, "rev-vdW-DF2": 2.0, "RPBE": 2.0}, "energies": {"barrier_from_above_eV": {"r²SCAN+rVV10": 1.91, "HSE06+rVV10": 2.41, "rev-vdW-DF2": 1.9, "RPBE": 1.94}, "barrier_from_below_eV": {"r²SCAN+rVV10": 1.91, "HSE06+rVV10": 2.41, "rev-vdW-DF2": 1.9, "RPBE": 1.93}, "binding_energy_eV": {"r²SCAN+rVV10": 2.05, "HSE06+rVV10": 1.3, "rev-vdW-DF2": 2.27, "RPBE": 1.86}, "top_over_the_free_atom_eV": {"r²SCAN+rVV10": -0.14, "HSE06+rVV10": 1.11, "rev-vdW-DF2": -0.37, "RPBE": 0.08}, "deepest_minimum_over_the_solid_metal_eV": {"r²SCAN+rVV10": 2.8}, "top_over_the_solid_metal_eV": {"r²SCAN+rVV10": 4.71}, "deepest_minimum_over_an_adatom_on_the_perfect_sheet_eV": {"r²SCAN+rVV10": -1.39, "HSE06+rVV10": -1.06, "rev-vdW-DF2": -1.16, "RPBE": -1.43}, "top_over_an_adatom_on_the_perfect_sheet_eV": {"r²SCAN+rVV10": 0.52, "HSE06+rVV10": 1.34, "rev-vdW-DF2": 0.74, "RPBE": 0.51}}, "agreement": {"barrier_from_above": "The 4 functionals span 0.51 eV (27% of r²SCAN+rVV10's value), and agree on the sign.", "binding_energy": "The 4 functionals span 0.97 eV (47% of r²SCAN+rVV10's value), and agree on the sign.", "top_over_the_free_atom": "The 4 functionals span 1.48 eV (1057% of r²SCAN+rVV10's value), and differ in sign."}, "rates": {"about": "log₁₀ of the passages a second of an atom at the upper landing, by Arrhenius's law with an assumed, and not calculated, attempt frequency of 10¹³ per second. It leaves out getting away on the far side, and the atom's leaving by easier ways.", "at_100_C": {"r²SCAN+rVV10": -12.8, "HSE06+rVV10": -19.5, "rev-vdW-DF2": -12.7, "RPBE": -13.2, "spread_in_decades": 6.9}, "at_400_C": {"r²SCAN+rVV10": -1.3, "HSE06+rVV10": -5.0, "rev-vdW-DF2": -1.2, "RPBE": -1.5, "spread_in_decades": 3.8}}, "landing_from_above": {"height_A": 1.78, "nearest_neighbours_A": {"N": [1.73, 1.73]}, "guest_hirshfeld_moment_muB": 0.0, "guest_bader_charge_e": 0.69, "sheet_bonds_opened": ["N–N from 1.43 to 2.47 Å"], "largest_move_of_a_sheet_atom_A": 2.73, "cell_moment_muB": {"r²SCAN+rVV10": 0.0, "HSE06+rVV10": 0.0, "rev-vdW-DF2": 0.0, "RPBE": 0.0}, "highest_filled_and_lowest_empty_level_from_the_upper_vacuum_eV": {"r²SCAN+rVV10": [-4.96, -2.98], "HSE06+rVV10": [-5.75, -2.23]}}, "landing_from_below": {"height_A": -1.77, "nearest_neighbours_A": {"N": [1.73, 1.73]}, "guest_hirshfeld_moment_muB": 0.0, "guest_bader_charge_e": 0.69, "sheet_bonds_opened": ["N–N from 1.43 to 2.47 Å"], "largest_move_of_a_sheet_atom_A": 1.09, "cell_moment_muB": {"r²SCAN+rVV10": 0.0, "HSE06+rVV10": 0.0, "rev-vdW-DF2": 0.0, "RPBE": 0.0}, "highest_filled_and_lowest_empty_level_from_the_upper_vacuum_eV": {"r²SCAN+rVV10": [-5.21, -3.22], "HSE06+rVV10": [-6.06, -2.54]}}, "top_of_the_path": {"height_A": 0.22, "nearest_neighbours_A": {"N": [1.75, 1.82, 1.9], "B": [1.93, 2.08]}, "guest_hirshfeld_moment_muB": 0.0, "guest_bader_charge_e": 0.7, "sheet_bonds_opened": ["N–N from 1.43 to 2.46 Å", "B–N from 1.48 to 2.32 Å"], "largest_move_of_a_sheet_atom_A": 1.24, "cell_moment_muB": {"r²SCAN+rVV10": 0.0, "HSE06+rVV10": 0.0, "rev-vdW-DF2": 0.0, "RPBE": 0.0}, "highest_filled_and_lowest_empty_level_from_the_upper_vacuum_eV": {"r²SCAN+rVV10": [-5.18, -3.86], "HSE06+rVV10": [-6.14, -3.43]}, "energy_of_bending_the_sheet_alone_eV": 6.55}, "path": {"about": "From above to below, in r²SCAN+rVV10. Energies count from the landing from above, and the images' include the smearing's entropy.", "steps": [{"minimum_eV": 0.0, "height_A": 1.78, "nearest_neighbours_A": {"N": [1.73, 1.73]}}, {"hop": "climbed", "top_eV": 1.91, "images_height_A": [1.78, 1.32, 1.18, 1.16, 1.08, 1.01, 0.22, -1.22, -1.77], "images_eV": [0.0, 0.65, 0.93, 1.2, 1.13, 1.13, 1.91, 0.68, 0.0], "images_cell_moment_muB": [0, 0, 0, 0, 0, 0, 0, 0, 0], "its_dips_relaxed": [{"minimum_eV": 1.1, "height_A": 1.04, "nearest_neighbours_A": {"N": [1.75, 1.84, 2.05], "B": [2.05]}}]}, {"minimum_eV": 0.0, "height_A": -1.77, "nearest_neighbours_A": {"N": [1.73, 1.73]}}], "crosses_this_far_from_the_axis_A": 0.4, "higher_paths_tops_eV": [2.17, 2.17]}, "structures": {"about": "Cartesian positions in Å, from r²SCAN+rVV10, of the guest and of 24 of the sheet's atoms about its way.", "cell": [[13.253, 0.0, 0.0], [0.0, 19.338, 0.0], [0.0, 0.0, 14.0]], "empty": ["N -3.33 2.40 -0.68", "B -2.83 1.11 -0.91", "N -1.46 0.71 -0.86", "N 0.97 1.36 -0.62", "B -0.44 1.68 -0.63", "B -0.01 4.13 -0.19", "N -0.94 3.06 -0.43", "B -2.35 3.40 -0.40", "N 1.41 3.86 -0.24", "B 1.88 2.52 -0.53", "B 3.79 -1.11 -0.91", "B -2.35 -3.40 -0.40", "N 3.30 2.40 -0.68", "N -0.94 -3.06 -0.43", "N 2.93 0.00 -1.04", "B 3.79 1.11 -0.91", "N -1.46 -0.71 -0.86", "B -0.44 -1.68 -0.63", "N 0.97 -1.36 -0.62", "B 1.54 0.00 -0.78", "B 1.88 -2.52 -0.53", "N -3.33 -2.40 -0.68", "B -2.83 -1.11 -0.91", "N -3.70 0.00 -1.04"], "landing_from_above": ["Ni -0.97 0.00 2.92", "N -3.32 2.36 0.68", "B -2.82 1.20 1.33", "N -1.46 1.24 1.82", "N 0.92 1.40 0.87", "B -0.47 1.87 1.00", "B 0.00 4.14 0.09", "N -0.94 3.10 0.40", "B -2.36 3.39 0.34", "N 1.40 3.85 0.23", "B 1.86 2.53 0.60", "B 3.78 -1.10 0.97", "B -2.36 -3.39 0.34", "N 3.29 2.39 0.71", "N -0.94 -3.11 0.41", "N 2.91 0.00 1.12", "B 3.78 1.11 0.96", "N -1.46 -1.23 1.82", "B -0.47 -1.87 1.01", "N 0.92 -1.40 0.87", "B 1.48 0.00 1.00", "B 1.86 -2.53 0.61", "N -3.32 -2.36 0.68", "B -2.82 -1.20 1.34", "N -3.64 0.00 1.36"], "landing_from_below": ["Ni -0.97 -0.02 -2.92", "N -3.32 2.36 -0.70", "B -2.82 1.19 -1.34", "N -1.46 1.23 -1.82", "N 0.92 1.40 -0.88", "B -0.47 1.86 -1.02", "B 0.00 4.14 -0.12", "N -0.94 3.11 -0.42", "B -2.36 3.39 -0.36", "N 1.40 3.85 -0.25", "B 1.86 2.53 -0.62", "B 3.78 -1.11 -0.95", "B -2.36 -3.39 -0.32", "N 3.29 2.39 -0.73", "N -0.94 -3.10 -0.38", "N 2.91 0.00 -1.12", "B 3.78 1.10 -0.97", "N -1.46 -1.24 -1.81", "B -0.47 -1.87 -0.99", "N 0.92 -1.40 -0.85", "B 1.48 0.00 -1.00", "B 1.86 -2.53 -0.59", "N -3.32 -2.36 -0.66", "B -2.82 -1.20 -1.32", "N -3.64 0.00 -1.35"], "top_of_the_path": ["Ni -0.23 0.31 -1.04", "N -3.36 2.51 -1.08", "B -2.81 1.22 -1.43", "N -1.48 1.23 -1.99", "N 0.83 1.81 -1.53", "B -0.54 2.26 -1.67", "B -0.03 4.42 -0.69", "N -1.02 3.52 -1.20", "B -2.43 3.62 -0.89", "N 1.38 4.08 -0.72", "B 1.82 2.73 -1.07", "B 3.81 -1.18 -0.97", "B -2.35 -3.49 -0.33", "N 3.25 2.42 -0.94", "N -0.92 -3.32 -0.53", "N 2.91 -0.09 -1.29", "B 3.73 1.09 -1.08", "N -1.37 -1.01 -0.96", "B -0.44 -2.03 -0.90", "N 1.01 -1.71 -1.07", "B 1.55 -0.39 -1.37", "B 1.94 -2.76 -0.70", "N -3.29 -2.41 -0.55", "B -2.77 -1.12 -0.90", "N -3.59 0.04 -1.11"]}, "run_times": ["relaxation with r²SCAN+rVV10 in our DFT code (2 atoms): 4 s on 8 vCPUs (AMD EPYC).", "starting structures, relaxed by the learned potential PET-MAD-S 1.6 (96 atoms): 104 s on 4 vCPUs (AMD EPYC).", "relaxation with r²SCAN+rVV10 in our DFT code (96 atoms): 42 s on 16 vCPUs (AMD EPYC).", "r²SCAN+rVV10 relaxations in our DFT code, with searches for lower electronic states, 26 runs (96 to 97 atoms): 32 to 657 s each on 16 vCPUs (AMD EPYC).", "a search for resting places and paths, by the learned potential PET-MAD-S 1.6 (97 atoms): 3,962 s on 8 vCPUs (AMD EPYC).", "r²SCAN+rVV10 climbing elastic band in our DFT code, with a search for lower electronic states at its top, 16 runs (97 atoms): 515 to 4,034 s each on 16 vCPUs (AMD EPYC).", "single points in our DFT code, with searches for lower electronic states, by r²SCAN+rVV10, rev-vdW-DF2, RPBE, 5 runs (1 to 97 atoms): 68 to 215 s each on 16 vCPUs (AMD EPYC).", "HSE06+rVV10 single point in our DFT code, started from r²SCAN+rVV10's, with searches for lower electronic states, 5 runs (1 to 97 atoms): 18 to 37 s each on one H200.", "single points in our DFT code, with searches for lower electronic states, by r²SCAN+rVV10 (96 atoms): 88 s on 16 vCPUs (AMD EPYC).", "r²SCAN+rVV10 relaxation of the solid metal in our DFT code (1 atoms): 9 s on 8 vCPUs (AMD EPYC)."]}